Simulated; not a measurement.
{"formula": "K2NbBr4F2", "space_group": "C2/m", "property": "relaxed structure and formation energy", "method": {"name": "r²SCAN+rVV10", "program": "dft"}, "notes": ["A learned potential took the relaxation's first steps, and DFT finished it. No distortion of lower symmetry was looked for, except any that an order of spins or orbitals brings, so the crystal may be unstable against one.", "The hull is built from a list of measured and predicted phases of these elements, in the same method. Most of those were relaxed by a learned potential and then loosely by DFT, which in a few left the potential's cell as it was.", "In our tests the cohesive energies of 22 transition metals missed by 0.4 eV per atom on average, and a compound carries its elements' errors in proportion.", "A label such as Br1 counts that element's sites, in the structure's order.", "The formation energy is relative to bcc K, bcc Nb, solid Br₂ and F₂ molecules.", "Our list of phases has no other structure of this formula, so none was compared.", "Its gap is called direct or indirect in the zone of the magnetic cell, which is twice as large as the crystal's primitive cell and folds its bands.", "Without a U, the gap in r²SCAN+rVV10 of a compound with moments on an open d shell can be several times too narrow.", "r²SCAN+rVV10 can choose the wrong magnetic order, or give one to a crystal that really has none."], "values": {"formation_energy_eV_per_atom": -2.118, "energy_above_hull_meV_per_atom": 0, "cohesive_energy_eV_per_atom": 3.93, "band_gap_eV": 1.42, "gap_is_direct": true, "least_direct_gap_eV": 1.42, "density_g_per_cm3": 3.65, "volume_Å3_per_atom": 26.71, "magnetic_order": "antiferromagnetic", "kind_of_order_is_decided_in_this_method": true, "net_moment_μB_per_formula_unit": 0.0, "dimensions_of_bonding": 3, "is_polar": false, "nearest_neighbours_Å": {"Nb–F": 1.9, "Nb–Br": 2.61, "K–F": 3.15}, "neighbours": {"K": "2 F at 3.15 Å and 8 Br at 3.39 to 3.50 Å", "Nb": "2 F at 1.90 Å (180° apart) and 4 Br at 2.61 Å [NbF₂Br₄ octahedron, angles 87 to 93°]", "Br1": "1 Nb at 2.61 Å and 4 K (2 at 3.39 and 2 at 3.50 Å)", "Br2": "1 Nb at 2.61 Å and 4 K (2 at 3.41 and 2 at 3.48 Å)", "F": "1 Nb at 1.90 Å and 2 K at 3.15 Å"}, "lowest_mixture_of_other_formulas": [{"formula": "K2NbBr6", "space_group": "P4/mnc", "share_of_atoms": 0.5, "formation_energy_eV_per_atom": -1.494, "structure_is_by_analogy": true}, {"formula": "K2NbF7", "space_group": "P2_1/c", "share_of_atoms": 0.318, "formation_energy_eV_per_atom": -3.414, "structure_is_from": "the Materials Project"}, {"formula": "KBr", "space_group": "Fm-3m", "share_of_atoms": 0.095, "formation_energy_eV_per_atom": -1.979, "structure_is_from": "the Materials Project"}, {"formula": "Nb3Br8", "space_group": "R-3m", "share_of_atoms": 0.087, "formation_energy_eV_per_atom": -1.123, "structure_is_from": "the Materials Project"}], "energy_above_that_mixture_meV_per_atom": -1}, "structure": {"cell": {"a": 8.776, "b": 10.422, "c": 6.737, "beta": 128.71}, "sites": [["K", "4g", 0, 0.2157, 0], ["Nb", "2c", 0, 0, 0.5], ["Br", "4h", 0, 0.2509, 0.5], ["Br", "4i", 0.2863, 0, 0.9885], ["F", "4i", 0.1717, 0, 0.4176]], "relaxed_in": "r²SCAN+rVV10", "before_relaxation": {"source": "a calculated one, made by putting other elements into a structure from the Materials Project or the Crystallography Open Database and relaxing it with the learned potential PET-OMat", "space_group": "C2/m", "cell": {"a": 9.294, "b": 10.913, "c": 7.028, "beta": 131.12}, "sites": [["K", "4g", 0, 0.2115, 0], ["Nb", "2c", 0, 0, 0.5], ["Br", "4h", 0, 0.2414, 0.5], ["Br", "4i", 0.2909, 0, 0.9867], ["F", "4i", 0.1631, 0, 0.4179]]}}, "notes_on_the_results": {"on_the_method": {"known_error": "On compounds with a large volume per atom in our tests, it missed measured formation enthalpies by 0.06 eV per atom and volumes by 1.7% on average. Its competing phases and elements may have used any of our builds. Put on one zero, their energies agreed within 0.13 meV per atom in nine of ten, but about one magnetic run in fifty ended in another state."}}, "run_times": {"relaxation_and_ground_state": ["r²SCAN+rVV10 single point, 10 runs: from 7 s (9 atoms, 3×3×3 k-mesh, light settings) to 27 s (18 atoms, 16 k-points, spin-polarised, light settings) on 4 vCPUs (Intel Xeon), summing to 2.2 min.", "r²SCAN+rVV10 single point, 5 runs (spin-polarised): from 7 s (18 atoms, 18 k-points, light settings) to 20 s (18 atoms, 96 k-points) on 16 vCPUs, summing to 53 s.", "r²SCAN+rVV10 relaxation (9 atoms, 45 k-points, spin-polarised, 9 steps): 24 s on 16 vCPUs (Intel Xeon).", "r²SCAN+rVV10 single point with band energies, 3 runs (18 atoms, 96 k-points, spin-polarised): from 17 s (bands at 30 k-points) to 69 s (bands at 24 k-points) on 16 vCPUs, summing to 1.7 min.", "Together these used 57 vCPU-minutes."]}}